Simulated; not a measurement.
{"formula": "BiAsSe", "space_group": "Pnma", "property": "surface energy and work function", "of": {"face": "(2 1 0)", "termination": "BiAsSe, with BiAsSe at 2.53 Å beneath it as cut"}, "method": {"name": "r²SCAN+rVV10 on a slab", "program": "dft", "known_error": "In our r²SCAN tests, work functions were 0.2 eV too low on average and up to 0.7 (37 faces of 16 crystals), and five elements' mean surface energies within 21% of measurement; compounds' are untested."}, "notes": ["The surface stress is rough: in our test on one face of a metal, it went from 0.8 to 1.9 N/m with the mesh and the thickness.", "The cut parts a slightly buckled plane of atoms, and a face that ends in the whole plane can have very different values.", "The cut breaks 7.0 Bi–Se (2.77 to 3.23 Å), 3.5 Bi–As (2.83 Å) and 1.8 As–As (2.52 Å) bonds per nm², for the two new faces together.", "The slab is bare and stoichiometric. A learned potential (PET-OMat) chose its cut and starting positions, from which r²SCAN+rVV10 relaxed it, with its middle held. A reconstruction may have been missed, and no other thickness was tried.", "The values leave out spin–orbit coupling."], "caution": "Some of these results are doubtful; see the notes after them.", "structure": {"cell": {"a": 8.031, "b": 3.889, "c": 10.152}, "sites": [["Bi", "4c", 0.1386, 0.25, 0.2107], ["As", "4c", 0.0986, 0.25, 0.4879], ["Se", "4c", 0.0944, 0.25, 0.8509]], "relaxed_in": "r²SCAN+rVV10", "starting_structure": "a calculated one from the Alexandria database", "slab": {"atoms": 48, "thickness_A": 11.2, "surface_cell": {"a": 10.15, "b": 11.18, "gamma": 90.0}}}, "values": {"surface_energy_J_per_m2": 0.66, "work_function_eV": 3.84, "tensile_surface_stress_averaged_over_directions_N_per_m": 0.0, "outer_atoms_move_out_from_slab_middle_A": {"Se": 0.1, "As": 0.09, "Bi": 0.12}}, "ground_state": {"method": "r²SCAN+rVV10", "program": "dft", "energy_above_hull_meV_per_atom": 62, "magnetic_order": "none"}, "notes_on_the_results": {"notes": ["Relaxing forms new As–Se bonds of 2.45 Å.", "It moves As atoms by up to 1.6 Å, so the values are of a face that has rearranged, and may no longer end as it was cut.", "Another cut of this face gives 0.55 J/m², as the mean of its two sides."]}, "run_times": {"this_property": ["The learned potential PET-OMat, first guess at the structure, which DFT may not use (12 atoms): 11 s on 4 vCPUs (AMD EPYC).", "The learned potential PET-OMat, screening and relaxations of candidate slabs, 3 runs (at most 112 atoms): from 39 s (1 face) to 6.2 min (14 faces) on 16 vCPUs (AMD EPYC), summing to 8.1 min.", "r²SCAN+rVV10 relaxation in a fixed cell, 4 runs (cell with vacuum): from 7.4 min (24 atoms, 30 k-points, 7 steps) to 87 min (48 atoms, 16 k-points, 14 steps) on 16 vCPUs, summing to 2.4 h.", "r²SCAN+rVV10 single point, 7 runs: from 40 s (12 atoms, 686 k-points) to 16 min (48 atoms, 30 k-points, cell with vacuum) on 16 vCPUs, summing to 30 min.", "r²SCAN+rVV10 single point with band energies, 3 runs (cell with vacuum): from 2.5 min (24 atoms, 70 k-points, bands at 21 k-points) to 21 min (48 atoms, 30 k-points, bands at 14 k-points) on 16 vCPUs, summing to 29 min.", "Together these used 56 vCPU-hours.", "These runs were for 4 cuts of its faces together."]}}